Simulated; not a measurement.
{"material": "amorphous C₇₁B₂₉ at 2.765 g/cm³", "family": "covalent amorphous films", "design": {"base": "C", "second": "B", "second_percent": 29, "third": null, "third_percent": 0, "fourth": null, "fourth_percent": 0, "packing": 88}, "nominal_atomic_percent": {"B": 29.0, "C": 71.0}, "method": "One cell of this glass, which learned potentials quenched from the melt and DFT then relaxed. One cell's values scatter about the glass's. Springs hindered gas molecules from forming while it was hot, and where there is Si they also hinder any O from bonding to C or H. The density is an input. So fast a quench leaves far more dangling bonds than a real film has, and the composition may really crystallise or unmix. VASP then calculated the cells in r²SCAN+rVV10 at one k-point, without spin. A cell counts as relaxed if no force is over 0.15 eV/Å. A learned potential proposes how the ions follow a strain or a field, and directions in which it slides are pinned. That can leave one cell's modulus a fifth too high. The moduli are Voigt's averages, an upper bound. Neighbours are counted within 0.4 Å of the sum of their covalent radii but not across four-membered rings, and their means are over the atoms other than hydrogen. The mean bond length averages each kind of bond's median, and leaves out bonds to hydrogen. The formation energy is from the elements' crystals and molecules, whose runs had their own cutoff and k-meshes, with no correction. The electrons' responses are plain r²SCAN's. The spectrum is of independent electrons on a finer mesh, with the empty bands raised by HSE06's shift. The index is at 633 nm, from ε∞ in a finite field, with that spectrum's dispersion. A defect's absorption can pull a cell's index below √ε∞.", "check_against_measurements": {"summary": "Against measurements on deposited films, at their measured densities, this method's mean error, and its root-mean-square error in a change, were: Young's modulus 15% high and 31% (9 cases, and 4 with no value); index 31% high and 76% (10 cases, and 7 with no value); dielectric constant κ 4% low and 23% (13 cases, and 1 with no value). Over amorphous materials of all sorts, they were 1% high and 2% for 50 bond lengths, and 1% high and 13% for 53 coordination numbers. The index did no better than predicting no change. No formation energy or thermal conductivity was compared.", "properties": {"Young's modulus": {"bar": "missed, with an error in a change of 31%, against a bar of 22% and 143% for predicting no change", "least_change_taken_as_resolved": "37%"}, "dielectric constant κ": {"bar": "missed, with an error in a change of 23%, against a bar of 15% and 40% for predicting no change", "least_change_taken_as_resolved": "27%"}, "mean bond length": {"bar": "missed, with an error in a change of 2.7% among films, against a bar of 2% and 22% for predicting no change", "least_change_taken_as_resolved": "4%"}, "mean coordination number": {"bar": "missed, with an error in a change of 13% (15% among films), against a bar of 10% and 69% for predicting no change", "least_change_taken_as_resolved": "17%"}}, "failed": {"refractive index": "an error in a change of 76%, against a bar of 3.5% and 18% for predicting no change"}}, "atoms_in_the_cell": {"B": 28, "C": 69}, "density_g_per_cm3": 2.765, "youngs_modulus_gpa": 437.897, "mean_coordination": 3.753, "mean_bond_length_angstrom": 1.555, "formation_energy_ev_per_atom": 0.481, "pressure_gpa": 10.481, "bulk_modulus_gpa": 295.573, "shear_modulus_gpa": 174.728, "failures": [], "structure_from_the_learned_potential": {"cubic_cell_side_angstrom": 8.791, "positions_angstrom": {"B": [[2.815, 7.726, 6.276], [5.712, 6.769, 1.916], [2.071, 1.065, 1.642], [1.985, 1.918, 5.559], [4.409, 7.3, 5.939], [5.986, 2.805, 5.261], [6.504, 6.573, 8.56], [6.854, 7.024, 5.62], [5.845, 1.388, 8.155], [2.294, 6.777, 7.661], [8.717, 6.0, 7.35], [5.96, 0.646, 5.745], [7.451, 0.782, 1.055], [5.535, 0.846, 2.05], [1.939, 4.974, 6.237], [8.219, 5.977, 0.927], [3.552, 4.608, 2.132], [1.894, 3.742, 2.573], [0.204, 3.862, 4.784], [1.37, 4.609, 0.036], [0.576, 8.069, 2.265], [8.598, 5.883, 4.819], [5.249, 2.954, 2.996], [3.144, 2.565, 7.814], [5.864, 5.124, 4.139], [3.488, 6.029, 6.35], [7.502, 3.384, 0.349], [4.75, 6.334, 7.335]], "C": [[2.159, 4.855, 1.39], [0.203, 6.392, 2.246], [7.052, 3.327, 6.493], [3.883, 1.061, 3.942], [1.379, 5.548, 2.418], [1.256, 2.33, 2.442], [0.737, 8.549, 4.868], [5.645, 7.701, 0.383], [4.536, 2.178, 6.12], [0.984, 1.021, 0.472], [0.637, 2.353, 4.909], [8.007, 6.787, 8.454], [3.366, 4.395, 6.046], [0.476, 2.338, 1.077], [6.51, 2.112, 3.683], [4.115, 3.453, 6.989], [7.986, 3.818, 3.569], [6.256, 0.667, 3.435], [6.886, 7.194, 3.271], [0.241, 1.749, 3.544], [7.226, 4.812, 0.982], [7.725, 5.869, 6.11], [5.17, 0.321, 4.419], [8.53, 2.949, 6.189], [8.558, 8.083, 8.452], [0.41, 3.372, 8.718], [5.981, 6.679, 4.367], [4.229, 8.385, 7.078], [4.395, 7.549, 8.378], [4.725, 3.538, 0.518], [5.238, 3.899, 7.985], [7.372, 8.566, 3.819], [7.982, 6.195, 3.346], [2.095, 8.348, 4.998], [3.66, 3.75, 4.694], [4.865, 7.597, 4.531], [1.356, 5.522, 7.583], [0.026, 8.751, 0.87], [6.905, 4.824, 6.672], [3.03, 7.599, 1.499], [5.111, 3.841, 4.383], [1.85, 2.004, 7.117], [3.055, 7.345, 0.139], [4.972, 0.915, 6.953], [3.456, 2.12, 5.016], [0.04, 0.148, 3.58], [5.895, 5.237, 7.638], [6.144, 5.112, 1.873], [5.041, 4.072, 1.791], [1.112, 0.974, 7.833], [8.638, 8.612, 5.959], [3.738, 2.533, 0.413], [0.583, 2.82, 7.345], [3.015, 4.384, 3.557], [3.376, 1.801, 1.529], [3.902, 7.55, 3.525], [2.836, 8.533, 3.693], [7.8, 2.48, 3.037], [4.16, 7.115, 2.276], [4.279, 1.693, 2.609], [7.271, 8.557, 5.482], [1.866, 5.172, 3.705], [1.139, 5.217, 4.934], [6.044, 0.381, 0.615], [2.138, 8.426, 2.334], [7.191, 4.926, 3.228], [7.796, 2.236, 1.514], [0.256, 8.763, 7.315], [6.489, 2.863, 7.939]]}}, "structure_relaxed_by_dft": {"cubic_cell_side_angstrom": 8.791, "positions_angstrom": {"B": [[2.762, 7.757, 6.336], [5.694, 6.789, 1.907], [2.083, 1.065, 1.669], [2.002, 2.01, 5.594], [4.403, 7.405, 6.012], [6.005, 2.829, 5.225], [6.372, 6.703, 8.299], [6.695, 6.932, 5.852], [5.83, 1.399, 8.141], [2.083, 6.994, 7.744], [8.676, 5.959, 7.393], [5.944, 0.539, 5.772], [7.462, 0.717, 1.053], [5.546, 0.839, 2.052], [1.92, 4.988, 6.274], [8.138, 5.977, 1.004], [3.513, 4.562, 2.136], [1.856, 3.705, 2.63], [0.425, 3.922, 4.432], [1.383, 4.618, 0.048], [0.582, 8.072, 2.309], [8.585, 5.827, 4.81], [5.263, 2.963, 2.997], [3.125, 2.566, 7.834], [5.845, 5.141, 4.103], [3.686, 5.988, 6.273], [7.519, 3.369, 0.404], [5.33, 6.284, 6.802]], "C": [[2.129, 4.872, 1.406], [0.19, 6.409, 2.256], [7.112, 3.262, 6.507], [3.877, 1.081, 3.956], [1.352, 5.56, 2.407], [1.277, 2.281, 2.455], [0.73, 8.546, 4.884], [5.532, 7.749, 0.276], [4.589, 2.235, 6.078], [0.977, 0.961, 0.46], [0.628, 2.453, 4.943], [7.901, 6.727, 8.492], [3.375, 4.444, 6.087], [0.515, 2.297, 1.076], [6.541, 2.156, 3.678], [4.117, 3.414, 6.99], [8.042, 3.839, 3.416], [6.275, 0.687, 3.444], [6.883, 7.204, 3.305], [0.256, 1.728, 3.557], [7.239, 4.758, 1.099], [7.77, 5.795, 6.095], [5.188, 0.354, 4.428], [8.541, 2.768, 6.284], [8.546, 8.003, 8.471], [0.455, 3.365, 8.746], [5.979, 6.67, 4.388], [4.093, 8.498, 7.083], [4.173, 7.874, 8.436], [4.709, 3.539, 0.497], [5.245, 3.855, 7.961], [7.363, 8.559, 3.865], [7.973, 6.193, 3.361], [2.08, 8.318, 5.005], [3.669, 3.784, 4.702], [4.868, 7.623, 4.57], [1.36, 5.586, 7.617], [0.028, 8.7, 0.891], [7.012, 4.72, 6.661], [3.035, 7.579, 1.567], [5.1, 3.884, 4.363], [1.869, 1.946, 7.15], [2.957, 7.445, 0.159], [4.979, 0.967, 6.923], [3.466, 2.165, 5.019], [0.034, 0.145, 3.607], [5.929, 5.13, 7.556], [6.064, 5.158, 1.799], [5.009, 4.093, 1.764], [1.153, 0.892, 7.852], [8.622, 8.551, 5.97], [3.712, 2.55, 0.414], [0.58, 2.78, 7.379], [3.018, 4.387, 3.552], [3.376, 1.786, 1.527], [3.917, 7.596, 3.559], [2.836, 8.547, 3.735], [7.833, 2.454, 3.009], [4.186, 7.162, 2.305], [4.282, 1.673, 2.615], [7.267, 8.497, 5.49], [1.849, 5.157, 3.7], [1.158, 5.264, 4.947], [6.04, 0.414, 0.576], [2.143, 8.42, 2.37], [7.2, 4.922, 3.14], [7.835, 2.183, 1.489], [0.283, 8.642, 7.34], [6.508, 2.85, 7.955]]}}, "run_times": ["melt and quenches on learned NEPs in LAMMPS, and an anneal on PET-MAD-S 1.6, 6 runs (97 to 103 atoms): 7,009 to 7,510 s each on 4 vCPUs (AMD EPYC).", "r²SCAN+rVV10 relaxation in VASP, 5 runs (97 to 103 atoms): 400 to 1,859 s each on 16 vCPUs (AMD EPYC, Intel Xeon).", "r²SCAN response to a field in VASP, 2 runs (97 to 103 atoms): 581 to 610 s each on 16 vCPUs (Intel Xeon).", "r²SCAN+rVV10 force constants in VASP, with no result: 441 s on 16 vCPUs (AMD EPYC).", "r²SCAN+rVV10 elastic constants in VASP, 5 runs (97 to 103 atoms): 562 to 1,704 s each on 16 vCPUs (AMD EPYC, Intel Xeon).", "HSE06 levels in VASP, 4 runs (97 to 103 atoms): 67 to 131 s each on 16 vCPUs (AMD EPYC).", "r²SCAN optical spectrum in VASP, 4 runs (97 to 103 atoms): 293 to 352 s each on 16 vCPUs (AMD EPYC).", "r²SCAN+rVV10 force constants in VASP (103 atoms): 638 s on 16 vCPUs (AMD EPYC).", "r²SCAN response to a field in VASP, with no result, 2 runs: 68 to 5,985 s each on 16 vCPUs (AMD EPYC)."]}